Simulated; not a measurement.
{"formula": "TiSn3O8", "space_group": "Immm", "property": "point defect", "of": {"defect": "Sb on Sn's site", "site": ["Sn", "2b", 0, 0.5, 0.5]}, "method": {"name": "DD-RSH-CAM supercell at one k-point, with the atoms relaxed from where r²SCAN left them after a search in PBEsol, and corrected for its size, with r²SCAN's changes of energy in a larger supercell of 252 atoms", "program": "Our DFT code for the hybrid's energies, with VASP 6.6.1 for the search and the defect's orbitals, our DFT code for the band gap and the permittivities, and pydefect 0.10.1 for the correction", "known_error": "Seventeen donors' levels were 0.19 eV from measured ones on average, but the six deeper than 0.1 eV were 0.4 off and the worst 1.7; those tests had no larger supercell and no relaxation in the hybrid. Those checks against measurement, and any on this hybrid's levels in the notes, took its energies from VASP, and weren't repeated with our DFT code's, which are used here."}, "notes": ["Only the nearest neighbours are listed, so longer bonds may be left out. An element's sites are numbered in the order in which the structure lists them.", "The remaining notes are on the crystal's structure and ground state.", "The gap in r²SCAN is typically 20 to 30% too narrow, by our tests."], "structure": {"cell": {"a": 6.291, "b": 6.669, "c": 6.681}, "sites": [["Ti", "2a", 0, 0, 0], ["Sn", "2b", 0, 0.5, 0.5], ["Sn", "4f", 0.2492, 0.5, 0], ["O", "4g", 0, 0.2997, 0], ["O", "4h", 0, 0.1964, 0.5], ["O", "8m", 0.2392, 0, 0.1906]], "relaxed_in": "r²SCAN", "starting_structure": "an ordered model of a disordered alloy, made by putting other elements into a structure from the Materials Project or the Crystallography Open Database and relaxing it with the learned potential PET-OMat"}, "values": {"host_band_gap_eV": 4.92, "stable_charges": [1, 0], "further_charges_may_be_stable": true, "transition_levels": [{"charges": "+1/0", "above_valence_band_eV": 3.64, "below_conduction_band_eV": 1.29}], "capture_of_a_carrier": {"charge_before": 0, "captures": "hole", "zero_phonon_line_eV": 3.64, "relaxation_energy_eV": 0.97, "mean_phonon_energy_meV": 79, "huang_rhys_factor": 12.3, "classical_barrier_to_nonradiative_capture_eV": 1.84, "emission_peak_if_radiative_eV": 2.67, "emission_width_at_300_K_eV": 0.68}}, "ground_state": {"method": "r²SCAN", "program": "our DFT code", "energy_above_hull_meV_per_atom": 28, "magnetic_order": "none"}, "notes_on_the_results": {"notes": ["Charges from +1 to −1 were calculated, in a supercell of 96 atoms whose images lie 11.3 Å apart. There, at one mean-value k-point, away from Γ, VASP relaxed 22 defect structures with PBEsol, and then, with r²SCAN, the best at each charge that the defect held. A relaxation stops, often at its first step in the second functional, once it is predicted to gain under 4 meV more in the first or 8 meV in the second, and that gain is counted. One that runs out of steps may have up to 50 meV left. The size correction (after Kumagai and Oba) uses a static permittivity of 19 to 23 by axis. Each of two sites of Sn had its own search through the charges. The numbers here are for the site Sn1, on which the defect costs least in r²SCAN, to within 0.05 eV, at a charge of 0.", "VASP then relaxed the perfect cell and four of the defect's structures in DD-RSH-CAM, on the same lattice. The perfect cell's atoms moved by up to 0.01 Å, which gained 0.06 eV, and the defect's structures were given the same moves beforehand. The valence-band top is the perfect cell's highest level, moved by r²SCAN's step from its k-point to the true top. The gap of 4.92 eV is DD-RSH-CAM's by our DFT code on r²SCAN's structure, plus the 0.03 eV by which relaxing widened it at the cell's k-point. These values leave out spin–orbit coupling, which hardly changes the ground state's gap. DD-RSH-CAM's share of exact exchange falls from 100% at short range to 22% at long range, which is the inverse of the crystal's electronic permittivity, and is half way between at 0.3 Å. Where a band edge is made of d levels whose shell isn't full, DD-RSH-CAM's gap can be far too wide: by 1 to 3 eV in the monoxides from MnO to NiO (Liu et al., 2020, J. Phys.: Condens. Matter 32, 015502). In our tests it is 0.7 eV too wide in TiO₂, whose shell is empty, and in LiCoO₂, whose cobalt has no moment, it is 6.5 eV where HSE06 gives 4.2. Our DFT code then relaxed each of VASP's DD-RSH-CAM supercells further, with its own PAW files, starting from VASP's spins, and sought no other spin. The hybrid's structures, energies and forces, the potentials for its size corrections and the perfect cell's moves, gain and levels are all our DFT code's. VASP's runs give only the shapes and heights of the defect's orbitals, which decide whether a state counts, and the atoms' shares of the spin.", "With r²SCAN, VASP also relaxed the states that are stable or nearly so in a larger supercell, of 252 atoms whose images lie 14.8 Å apart, and corrected them likewise. That changed their energies by 0.00 eV at +1, 0.00 eV at 0 and −0.07 eV at −1. DD-RSH-CAM wasn't run in that cell, and its energies at those charges are given the same changes.", "As the Fermi level rises through the gap, the defect's charge goes from +1 to 0. (+1/0) lies 3.64 eV above the valence-band top and 1.29 eV below the conduction-band bottom. No negative state was found to be stable in the gap (but no starting structure put a second electron into the first one's distortion).", "Counting from the valence-band top, the study from r²SCAN's energies, in HSE06's gap of 3.8 eV, has (+1/0) at 3.02 eV. That puts (+1/0) 0.74 eV below HSE06's conduction-band bottom. That study's energy at a charge of 0 isn't plain r²SCAN's, whose self-interaction tends to spread a carrier. The trapped electron's energy is taken from its orbital, as calculated in the same structure without that carrier. That study's figures are by VASP.", "At a charge of +1, it has 6 O at 1.99 Å, where Sn had 6 O at 2.03 to 2.07 Å. At a charge of 0, with one unpaired electron and 91% of the atoms' spin on one Ti, it has 6 O at 1.96 to 1.99 Å, where Sn had 6 O at 2.03 to 2.07 Å.", "With self-interaction taken out, the study in r²SCAN traps an electron 0.74 eV from the conduction-band bottom, at a charge of 0. Methods can differ by half an eV or more on such a carrier, even on one structure.", "At a charge of 0 the defect can capture a hole from the valence-band top, which frees 3.64 eV. The atoms then move, by 1.2 amu^½ Å in mass-weighted distance, and give 0.97 eV to phonons, so the emission peaks at 2.67 eV. Of that relaxation, 0.28 eV is the correction for the cell's size, mostly for the ions' polarisation beyond it. The motion and its forces are only those within the cell. By the forces that set off that motion, the phonons' mean energy is 79 meV, and so the Huang–Rhys factor is 12. That makes the band 0.65 eV wide at half its height in the cold, and 0.68 eV at 300 K. The two states' parabolas cross 1.8 eV up, which is the classical barrier to capture without light. Any error in DD-RSH-CAM's gap passes into these energies. Stiff modes rule the phonons' mean energy, so the Huang–Rhys factor is a lower bound. This hybrid's light wasn't checked against measurement.", "The levels on the other site are only for information, and are from r²SCAN's energies in the first supercell, counted from HSE06's valence-band top. On Sn2 it costs 0.02 eV less in mid-gap, and has (+1/0) at 3.19 eV."]}, "run_times": {"this_property": ["Our DFT code, r²SCAN DFPT permittivity and Born charges with their ground state (12 atoms, 108 k-points, further k-points of its own for the field's response): 11 s on 16 vCPUs (AMD EPYC).", "Our DFT code, RPA@r²SCAN dielectric matrix at one q-point with its ground state (12 atoms, 4 k-points, 1,258 empty bands, 150 eV screening cutoff): 16 s on 16 vCPUs (AMD EPYC).", "Our DFT code, DD-RSH-CAM single point (12 atoms, 4×4×4 k-mesh): 15 s on 16 vCPUs (AMD EPYC).", "Our DFT code, DD-RSH-CAM's screened stand-in single point with band energies (12 atoms, 4×4×4 k-mesh, bands at 1 k-point): 26 s on 16 vCPUs (AMD EPYC).", "Our DFT code, r²SCAN single point (12 atoms, 4×4×4 k-mesh): 6 s on 4 vCPUs (Intel Xeon Platinum 8375C).", "Our DFT code, HSE06 single point with band energies (12 atoms, 4×4×4 k-mesh, bands at 1 k-point): 25 s on 16 vCPUs (Intel Xeon).", "Our DFT code, r²SCAN single point with band energies (12 atoms, 5×5×5 k-mesh, bands at 4 k-points): 8 s on 4 vCPUs (Intel Xeon 6975P-C).", "Our DFT code, r²SCAN DFPT Γ-point phonons, permittivity and Born charges with their ground state (12 atoms, 108 k-points, further k-points of its own for the field's response): 29 s on 16 vCPUs (Intel Xeon).", "pydefect, finite-size charge corrections, 42 runs: 2 to 4 s each on 4 vCPUs, summing to 92 s.", "pydefect, finite-size charge corrections, 3 runs: 2 to 3 s each on 16 vCPUs (AMD EPYC), summing to 7 s.", "Our DFT code, DD-RSH-CAM single point of a supercell, 2 runs (96 atoms, 1 k-point): 1.7 to 4.5 min each on 16 vCPUs (Intel Xeon).", "Our DFT code, DD-RSH-CAM further relaxation of a supercell's atoms, 5 runs (96 atoms, 1 k-point): from 4.1 min (2 steps) to 21 min (spin-polarised, 3 steps) on 16 vCPUs (Intel Xeon), summing to 43 min.", "Its runs, timed or not, include those on the perfect crystal, and the semilocal search for the defect's structures."]}}